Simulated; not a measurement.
{"formula": "EuGe2VO7", "space_group": "C2", "property": "plasma frequency and Fermi velocity", "method": {"name": "r²SCAN+U (U = 1 eV on V)", "program": "The DFT code and BoltzTraP2 26.3.1", "known_error": "In our tests on 28 metals, its plasma frequencies missed the measured ones by 13% in the median and were mostly too high, most of all in the magnets Fe and FeSn, at 1.7 and 2.6 times the measured."}, "notes": ["BoltzTraP2 interpolated the bands from 1208 irreducible k-points. The sums over the Fermi surface are at 300 K, without spin–orbit coupling. The plasma frequency is Drude's, unscreened. All electrons are taken to have one mean free path λ, which isn't calculated. Correlations that make electrons heavier are left out.", "These figures depend on the U, and this method can leave a real Mott insulator metallic.", "These are the figures of the magnetic order that is given, and can change much with that order.", "The remaining notes are on the crystal's structure and ground state.", "r²SCAN can make the volume of a compound of divalent Eu 5% too small. It also binds trivalent Eu too weakly, by about 0.6 eV for each Eu atom beyond its usual error, in our test against measurement.", "r²SCAN+U can choose the wrong magnetic order, or give one to a crystal that really has none."], "caution": "Some of these results are doubtful; see the notes after them.", "values": {"plasma_frequency_eV": 0.36, "rms_fermi_velocity_1e5_m_per_s": 0.58, "resistivity_times_mean_free_path_1e-16_ohm_m2": 232, "lowest_plasma_frequency_eV": 0.22, "highest_plasma_frequency_eV": 0.51, "resistivity_times_mean_free_path_along_best_axis_1e-16_ohm_m2": 126, "resistivity_times_mean_free_path_along_worst_axis_1e-16_ohm_m2": 544, "spin_polarisation_of_current_percent": 100}, "structure": {"cell": {"a": 6.864, "b": 8.564, "c": 4.79, "beta": 99.1}, "sites": [["Eu", "2a", 0, 0, 0], ["Ge", "4c", 0.2254, 0.2732, 0.4265], ["V", "2a", 0, 0.5965, 0], ["O", "2b", 0, 0.1883, 0.5], ["O", "4c", 0.1135, 0.7811, 0.257], ["O", "4c", 0.1898, 0.4441, 0.2295], ["O", "4c", 0.2129, 0.6205, 0.7893]], "relaxed_in": "r²SCAN+U (U = 1 eV on V)", "starting_structure": "a calculated one from the Alexandria database"}, "ground_state": {"method": "r²SCAN+U", "program": "dft", "energy_above_hull_meV_per_atom": 64, "magnetic_order": "ferromagnetic", "kind_of_order_is_decided_in_this_method": false}, "notes_on_the_results": {"notes": ["The plasma frequency is 0.51 eV along a, 0.30 along b and 0.22 normal to the ab plane, with a root mean square of 0.36.", "The resistivity times λ is 126 × 10⁻¹⁶ Ω m² along a, 318 along b and 544 normal to the ab plane, with a harmonic mean of 232.", "The mean plasma frequency is 0.36 eV for the majority spin and 0.00 eV for the minority spin, which add in squares. In these sums the two spins have 0.19 and 0.00 states per eV and atom. With one relaxation time, the current's spin polarisation is 100%, in favour of the majority spin.", "r²SCAN+U puts europium's filled 4f states too high, so the real crystal may be a semiconductor, with no Fermi surface.", "In this method it has few carriers, whose number rests on a slight overlap of the bands, so these figures are only rough.", "The remaining notes are on the crystal's structure and ground state.", "Its Eu has a moment of about 6 μB, which marks it as trivalent, or nearly so. The real trivalent ion has no moment in its ground state, since its orbital moment, which is left out here, cancels its spin. r²SCAN+U also puts its one empty majority-spin 4f level at or just above the Fermi level, which closes any real gap or makes it far too narrow.", "The magnetic order is undecided, since the lowest states are too close to rank with confidence.", "r²SCAN puts europium's filled 4f states too high, which often closes a gap, and then makes its magnetic order unreliable. In that functional the crystal's electrons nearly fill whole bands, so the real one may well be a semiconductor."]}, "run_times": {"this_property": ["r²SCAN+U single point with band energies, 6 runs (11 atoms, 768 k-points, spin-polarised): from 41 s (bands at 604 k-points) to 93 s (bands at 320 k-points) on 16 vCPUs, summing to 7.3 min.", "BoltzTraP2, band interpolation and Boltzmann transport, 3 runs (11 atoms, 2 bands): from 2 s (161 irreducible k-points) to 7 s (1,208 irreducible k-points) on 4 vCPUs (AMD EPYC), summing to 11 s.", "Together these used 2.0 vCPU-hours."]}}